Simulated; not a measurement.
{"material": "amorphous SiO₂/largely crystalline HfO₂ with an oxide layer of 50% Ce and 50% Sc", "family": "dipole layers between amorphous silica and largely crystalline hafnia", "design": {"dopant": "Sc", "codopant": "Ce", "share": 50}, "added_cations_1e14_per_cm2": {"Ce": 3.63, "Sc": 3.63}, "method": "Learned potentials made this structure. NEP89 quenched the two films, and PET-MAD relaxed them, and then, with every mass set to 25 u, melted the middle of the stack at 5000 K, held it at 3200 K for 4.5 ps, cooled it to 1400 K in 9 ps and then to 100 K, and relaxed it. r²SCAN at 500 eV (PAW, Γ point, dipole correction) then relaxed it for up to 12 steps, towards 0.12 eV/Å. Atoms tagged 0 stayed where the potentials put them, and those tagged 2 moved as one body. The undoped stacks' and crystalline oxides' values were calculated beforehand in the DFT code, with the same PAW files. A threshold shift is the vacuum step of a blank, which is the same stack with a layer of HfO₂, less this stack's.", "check_against_measurements": "This method missed its check: for six elements, differences between mean shifts were 0.32 V off, where 0.25 was allowed and predicting no change gives 0.44. That supports a large change's direction, and not its size. The other quantities are unchecked. No measured shift was compared for Ce. Measured with Sc alone, in other stacks: −0.05 V for a whole film of its oxide, with fixed charge taken out (Adachi et al., ECS Transactions 11(4), 157, 2007).", "limits": "There is no silicon channel, gate metal or fixed charge, and the layer was put at the interface by hand. The potentials have no explicit long-range electrostatics. PET-MAD's energies favour large dipoles more than r²SCAN's do, so it probably exaggerates differences between layers. The slab's free faces can set its gap. The melt's height is fixed by an assumed volume for each oxide, which the added thickness mostly repeats.", "note": "This is one small glass. Its step scatters from glass to glass by 0.6 to 1.2 V, depending on the layer, so only the mean of many is a prediction. A state's shares are as the DFT code divides it among the atoms, and another division would give other shares.", "zero_of_the_shifts": "The blank only adds HfO₂ to HfO₂, which should shift nothing, yet its vacuum step lies 0.26 ± 0.05 V from that of the stack with no layer, for an unknown cause. So the zero of these shifts is unsure by about that much, and those from the blank were mostly more negative than the measured ones.", "threshold_shift_of_all_cells_V": {"mean": -0.417, "standard_error": 0.062, "cells": 126, "mean_from_the_stack_with_no_layer": -0.152}, "r2SCAN": {"vacuum_step_hafnia_less_silica_eV": -1.571, "slab_gap_eV": 1.199, "highest_filled_state_shares": {"Si": 0.03, "O": 0.91, "Hf": 0.0, "Ce": 0.06, "Sc": 0.0}, "lowest_empty_state_shares": {"Si": 0.0, "O": 0.04, "Hf": 0.0, "Ce": 0.95, "Sc": 0.0}, "threshold_shift_V": -0.512, "largest_force_left_eV_per_angstrom": 0.087, "dopants": {"Ce": {"effective_coordination_number": 4.96, "oxygen_bond_angstrom": 2.236, "share_of_its_oxygens_on_Si": 0.43, "share_of_its_oxygens_on_Hf": 0.62}, "Sc": {"effective_coordination_number": 5.73, "oxygen_bond_angstrom": 2.12, "share_of_its_oxygens_on_Si": 0.19, "share_of_its_oxygens_on_Hf": 0.9}}, "Si_O_Si_bridges": 40, "oxygens_on_one_Si": 16, "O_O_bonds": 0}, "structure_from_the_learned_potentials": {"cell_angstrom": [10.5, 10.5, 29.0], "elements": "Si Si Si O O Si O Si O O O O O Si O Si O Si O O O Si O O Si O O O O O Si Si Si O Si Si O Si O O O O Si O Si O O O O O Si Si O O O Si Si O O O Si O O Si O O O O O O O O Hf O O O Hf O O O O O O O O O O O Hf Hf O O O O Hf O Hf Hf Hf Hf Hf O O O O Hf O Hf O Hf Hf O O O O Hf O O Hf O Hf Hf Hf O O Hf Hf O Hf Hf O O O O Hf O O O O O O O O O O Ce O O Sc O O O Sc Sc O O Sc Ce O O O O Ce O Ce O", "tags": "1000001001111010101000100000111111001100000110100011111111101111011010001222122122122221111112211121212112121222112111222112211122122121112212211111111111111111111111", "positions_angstrom": [[4.346, 6.256, 11.816], [4.351, 6.326, 8.759], [2.448, 8.462, 7.91], [2.838, 4.144, 6.07], [7.627, 9.33, 5.212], [5.653, 1.527, 7.659], [5.048, 0.883, 8.991], [7.677, 0.293, 5.907], [6.146, 0.677, 6.34], [10.115, 10.032, 18.132], [8.257, 9.909, 11.672], [3.85, 6.474, 10.287], [9.284, 8.85, 13.8], [7.079, 5.138, 6.012], [2.823, 9.717, 14.848], [1.261, 4.443, 6.32], [2.298, 4.324, 10.325], [0.442, 7.311, 6.261], [4.593, 9.46, 10.652], [1.574, 8.473, 6.527], [0.241, 3.421, 5.519], [9.214, 2.897, 5.835], [8.206, 4.751, 12.108], [8.537, 1.519, 5.176], [8.112, 7.9, 5.842], [5.745, 7.101, 8.601], [7.882, 7.853, 7.463], [10.353, 6.924, 7.712], [0.015, 3.585, 10.513], [8.995, 0.896, 9.604], [0.111, 7.502, 9.22], [9.372, 10.092, 10.484], [7.94, 8.797, 12.825], [0.346, 6.114, 10.011], [7.291, 6.694, 8.452], [4.309, 4.074, 6.748], [2.207, 3.289, 14.266], [4.05, 9.238, 12.19], [3.362, 9.729, 8.258], [4.557, 2.524, 7.061], [8.149, 4.062, 5.451], [8.451, 0.153, 7.324], [8.473, 1.536, 8.193], [9.546, 8.618, 9.796], [3.903, 10.453, 9.59], [7.405, 5.312, 7.604], [1.451, 8.402, 9.183], [3.285, 7.091, 7.824], [7.002, 2.208, 8.263], [9.685, 7.836, 5.408], [9.281, 7.871, 15.164], [7.423, 5.992, 11.455], [7.871, 6.305, 9.91], [3.474, 5.218, 12.7], [7.794, 7.347, 12.221], [8.425, 3.652, 13.268], [1.791, 0.168, 11.593], [0.192, 0.041, 11.332], [10.031, 3.325, 13.414], [4.376, 4.826, 8.183], [3.191, 8.346, 15.554], [6.792, 9.3, 13.805], [7.741, 3.947, 14.737], [0.872, 4.585, 9.565], [0.984, 4.418, 7.94], [2.646, 0.729, 10.308], [1.9, 1.279, 12.782], [9.368, 2.627, 7.433], [4.47, 0.024, 13.062], [7.318, 6.586, 5.278], [1.026, 5.926, 5.682], [5.529, 4.662, 5.823], [0.942, 9.94, 19.67], [3.845, 6.421, 22.002], [6.332, 1.174, 23.761], [3.845, 9.92, 22.003], [3.88, 1.322, 17.977], [6.375, 6.421, 21.804], [1.128, 6.417, 21.825], [5.243, 4.672, 19.927], [6.332, 4.672, 23.758], [3.533, 1.167, 23.822], [4.885, 9.895, 18.213], [8.772, 8.168, 23.824], [1.087, 4.667, 23.781], [6.332, 8.177, 23.754], [9.102, 2.914, 22.009], [7.992, 6.257, 17.88], [6.32, 9.951, 19.7], [3.463, 1.19, 14.434], [7.85, 0.96, 15.72], [0.507, 4.641, 20.097], [8.466, 6.499, 14.998], [6.374, 9.928, 21.8], [2.384, 6.418, 23.404], [0.3, 7.611, 15.51], [1.196, 6.568, 19.751], [9.155, 1.279, 17.369], [10.22, 1.165, 22.304], [1.21, 2.774, 19.639], [7.625, 9.919, 23.389], [2.36, 0.744, 19.189], [1.129, 9.919, 21.823], [2.436, 8.275, 17.035], [2.732, 6.099, 18.489], [2.384, 2.916, 23.404], [4.753, 2.801, 14.324], [10.217, 4.665, 22.307], [7.615, 0.713, 18.709], [7.625, 6.418, 23.391], [2.384, 9.918, 23.405], [9.102, 9.916, 22.007], [2.652, 4.575, 16.473], [5.278, 1.194, 20.138], [6.377, 2.917, 21.801], [4.239, 4.652, 17.949], [2.695, 1.638, 16.389], [0.192, 2.542, 17.934], [7.625, 2.915, 23.39], [3.532, 8.168, 23.82], [4.963, 4.67, 22.285], [3.929, 8.015, 18.454], [6.711, 6.37, 19.568], [1.129, 2.912, 21.822], [3.848, 2.919, 22.005], [8.548, 5.018, 16.394], [1.452, 6.326, 16.539], [4.759, 8.28, 16.073], [4.962, 8.172, 22.283], [4.965, 1.17, 22.284], [7.908, 2.123, 12.952], [1.088, 8.169, 23.781], [8.771, 4.665, 23.822], [7.581, 8.316, 19.454], [10.218, 8.168, 22.306], [10.384, 1.437, 15.611], [5.268, 4.631, 16.147], [5.326, 2.778, 17.832], [1.089, 1.17, 23.781], [8.775, 1.164, 23.823], [2.993, 3.163, 18.801], [9.102, 6.417, 22.012], [3.531, 4.669, 23.819], [5.063, 0.884, 15.974], [2.868, 6.814, 15.042], [9.363, 0.969, 13.888], [2.369, 8.359, 19.722], [5.153, 8.167, 20.177], [1.21, 3.04, 16.108], [8.029, 3.17, 17.33], [4.459, 7.712, 12.581], [0.171, 6.779, 18.075], [9.151, 8.118, 18.237], [3.792, 4.628, 14.687], [5.862, 5.675, 11.639], [7.825, 4.696, 19.972], [6.168, 2.791, 15.779], [6.364, 9.694, 15.875], [10.477, 1.193, 20.258], [10.338, 8.15, 20.188], [2.404, 9.246, 12.024], [0.015, 4.803, 16.196], [6.878, 2.971, 19.539], [5.245, 6.5, 18.16], [1.517, 3.609, 12.184], [8.472, 8.72, 16.34]]}, "structure_after_r2SCAN": {"cell_angstrom": [10.5, 10.5, 29.0], "elements": "Si Si Si O O Si O Si O O O O O Si O Si O Si O O O Si O O Si O O O O O Si Si Si O Si Si O Si O O O O Si O Si O O O O O Si Si O O O Si Si O O O Si O O Si O O O O O O O O Hf O O O Hf O O O O O O O O O O O Hf Hf O O O O Hf O Hf Hf Hf Hf Hf O O O O Hf O Hf O Hf Hf O O O O Hf O O Hf O Hf Hf Hf O O Hf Hf O Hf Hf O O O O Hf O O O O O O O O O O Ce O O Sc O O O Sc Sc O O Sc Ce O O O O Ce O Ce O", "tags": "1000001001111010101000100000111111001100000110100011111111101111011010001222122122122221111112211121212112121222112111222112211122122121112212211111111111111111111111", "positions_angstrom": [[4.536, 6.399, 11.827], [4.351, 6.326, 8.759], [2.448, 8.462, 7.91], [2.838, 4.144, 6.07], [7.627, 9.33, 5.212], [5.653, 1.527, 7.659], [5.065, 0.896, 8.996], [7.677, 0.293, 5.907], [6.146, 0.677, 6.34], [10.823, 10.129, 18.01], [8.323, 9.947, 11.658], [3.97, 6.524, 10.32], [9.634, 8.946, 13.693], [7.079, 5.138, 6.012], [3.773, 9.734, 14.713], [1.261, 4.443, 6.32], [2.428, 4.479, 10.218], [0.442, 7.311, 6.261], [4.581, 9.417, 10.579], [1.574, 8.473, 6.527], [0.241, 3.421, 5.519], [9.214, 2.897, 5.835], [8.448, 4.837, 12.071], [8.537, 1.519, 5.176], [8.112, 7.9, 5.842], [5.745, 7.101, 8.601], [7.882, 7.853, 7.463], [10.353, 6.924, 7.712], [0.246, 3.524, 10.538], [9.015, 0.906, 9.593], [0.102, 7.49, 9.212], [9.373, 10.065, 10.415], [8.184, 8.862, 12.856], [0.33, 6.101, 10.013], [7.291, 6.694, 8.452], [4.309, 4.074, 6.748], [2.964, 3.024, 14.157], [4.167, 9.392, 12.173], [3.362, 9.729, 8.258], [4.557, 2.524, 7.061], [8.149, 4.062, 5.451], [8.451, 0.153, 7.324], [8.473, 1.536, 8.193], [9.498, 8.599, 9.713], [3.923, 10.458, 9.564], [7.405, 5.312, 7.604], [1.455, 8.379, 9.191], [3.285, 7.091, 7.824], [7.002, 2.208, 8.263], [9.685, 7.836, 5.408], [9.891, 7.933, 15.014], [7.615, 6.08, 11.476], [7.924, 6.364, 9.901], [3.715, 5.292, 12.69], [8.049, 7.401, 12.27], [8.949, 3.807, 13.198], [1.797, 0.186, 11.521], [0.263, -0.146, 11.181], [10.572, 3.683, 13.363], [4.376, 4.826, 8.183], [3.976, 8.375, 15.492], [7.079, 9.336, 13.906], [8.338, 4.029, 14.707], [0.932, 4.611, 9.556], [0.984, 4.418, 7.94], [2.687, 0.768, 10.285], [1.594, 1.348, 12.638], [9.368, 2.627, 7.433], [4.658, 0.349, 12.709], [7.318, 6.586, 5.278], [1.026, 5.926, 5.682], [5.529, 4.662, 5.823], [1.63, 10.038, 19.562], [4.544, 6.519, 21.882], [7.032, 1.273, 23.641], [4.545, 10.019, 21.884], [4.57, 1.428, 17.977], [7.074, 6.52, 21.684], [1.827, 6.515, 21.706], [5.939, 4.752, 19.833], [7.031, 4.771, 23.639], [4.232, 1.266, 23.702], [5.544, 9.996, 18.128], [9.472, 8.267, 23.705], [1.786, 4.766, 23.662], [7.032, 8.276, 23.634], [9.801, 3.012, 21.89], [8.701, 6.34, 17.803], [6.986, 10.027, 19.599], [4.253, 1.313, 14.452], [8.53, 0.997, 15.62], [1.174, 4.743, 19.966], [9.074, 6.559, 14.93], [7.074, 10.026, 21.68], [3.083, 6.516, 23.285], [0.945, 7.644, 15.202], [1.871, 6.662, 19.602], [9.849, 1.344, 17.249], [10.919, 1.264, 22.185], [1.876, 2.866, 19.534], [8.324, 10.018, 23.269], [3.045, 0.876, 19.176], [1.828, 10.018, 21.704], [3.082, 8.366, 16.889], [3.41, 6.184, 18.346], [3.083, 3.015, 23.285], [5.529, 2.884, 14.225], [10.916, 4.764, 22.187], [8.249, 0.72, 18.502], [8.324, 6.517, 23.272], [3.083, 10.017, 23.286], [9.801, 10.015, 21.888], [3.286, 4.622, 16.305], [5.967, 1.295, 20.02], [7.076, 3.016, 21.682], [4.898, 4.747, 17.829], [3.376, 1.65, 16.389], [0.886, 2.609, 17.818], [8.324, 3.014, 23.271], [4.232, 8.266, 23.701], [5.663, 4.769, 22.166], [4.605, 8.074, 18.321], [7.394, 6.466, 19.476], [1.828, 3.011, 21.703], [4.547, 3.018, 21.886], [9.241, 5.093, 16.321], [2.095, 6.42, 16.339], [5.472, 8.294, 16.181], [5.662, 8.27, 22.163], [5.664, 1.269, 22.165], [8.563, 2.243, 12.865], [1.787, 8.268, 23.662], [9.47, 4.764, 23.703], [8.243, 8.413, 19.319], [10.917, 8.267, 22.187], [11.016, 1.555, 15.483], [5.892, 4.711, 16.041], [6.01, 2.888, 17.757], [1.788, 1.268, 23.662], [9.474, 1.263, 23.704], [3.66, 3.276, 18.703], [9.802, 6.516, 21.893], [4.23, 4.768, 23.7], [5.785, 0.998, 15.907], [3.636, 6.859, 14.984], [10.005, 1.052, 13.738], [3.037, 8.453, 19.577], [5.827, 8.258, 20.052], [1.907, 3.064, 16.013], [8.714, 3.239, 17.253], [4.631, 7.87, 12.564], [0.877, 6.904, 17.903], [9.849, 8.211, 18.148], [4.425, 4.605, 14.559], [6.055, 5.804, 11.734], [8.512, 4.798, 19.878], [6.868, 2.892, 15.747], [7.072, 9.782, 15.995], [11.128, 1.288, 20.135], [11.011, 8.241, 20.056], [2.513, 9.386, 12.141], [0.688, 4.868, 16.08], [7.56, 3.073, 19.439], [5.936, 6.551, 18.084], [1.911, 3.632, 12.075], [9.2, 8.792, 16.251]]}, "run_times": ["melt and quench of 2 cells with the learned potential PET-MAD, 64 runs (166 atoms): 2,159 to 4,455 s each on 4 vCPUs (AMD EPYC, Intel Xeon).", "r²SCAN relaxation, 127 runs (166 atoms): 387 to 5,953 s each on 16 vCPUs (AMD EPYC, Intel Xeon).", "HSE06 single point, 4 runs (166 atoms): 468 to 1,099 s each on 16 vCPUs (AMD EPYC, Intel Xeon)."]}